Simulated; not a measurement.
{"series": "Ti adatoms on metals' bcc (110) faces", "what_changes": "the substrate's metal", "about": "These values are gathered from the members' own records, and the series may have further members that aren't given here. A pair of members is compared in the methods that have both. The methods disagree on it if two put it in opposite orders, each by more than any stated margin, and it's otherwise too close to tell if one is within that margin. Signs are counted likewise. A percentage is null where the mean size is within the margin. Agreement between methods doesn't show that they're right.", "quantities": [{"quantity": "barrier for hopping, in the easiest direction, in eV", "methods_and_checks": ["Plane-wave PAW in the DFT code. Sites and paths were searched on a learned potential that was corrected to each member's first method, and were converged in every semilocal one, while any hybrid's values are single points. A barrier for hopping is the highest saddle on the lowest route that was found from the adatom's lowest site to a copy of it, less that site's energy. On flat faces, mostly of metals, r²SCAN+rVV10's barriers have a median error of 26% against 87 measurements, which misses our mark of 20%."], "members": [{"member": "V(110)", "note": "Its own record lists a doubt.", "PBEsol": 0.105, "r²SCAN+rVV10": 0.068, "RPBE": 0.077}, {"member": "Fe(110)", "note": "Its own record lists a doubt.", "RPBE": 0.124, "r²SCAN+rVV10": 0.153}, {"member": "Nb(110)", "note": "Its own record lists a doubt.", "r²SCAN+rVV10": 0.125, "PBEsol": 0.193, "RPBE": 0.17}, {"member": "Mo(110)", "r²SCAN+rVV10": 0.369, "PBEsol": 0.314, "RPBE": 0.33}, {"member": "Ta(110)", "note": "Its own record lists a doubt.", "r²SCAN+rVV10": 0.188, "PBEsol": 0.294, "RPBE": 0.246}, {"member": "W(110)", "r²SCAN+rVV10": 0.493, "PBEsol": 0.48, "RPBE": 0.472}], "agreement": {"margin": 0.02, "RPBE against r²SCAN+rVV10": {"on_each_member's_sign": {"agree": 6, "disagree": 0}, "on_each_pair's_order": {"agree": 14, "disagree": 1}, "mean_difference": 0.00383, "mean_absolute_difference_as_percent_of_the_mean_size": 14.4, "mean_absolute_difference_in_changes_between_members_as_percent_of_their_mean_size": 25.5}, "PBEsol against r²SCAN+rVV10": {"on_each_member's_sign": {"agree": 5, "disagree": 0}, "on_each_pair's_order": {"agree": 9, "disagree": 0, "too_close_to_tell": 1}, "mean_difference": 0.0286, "mean_absolute_difference_as_percent_of_the_mean_size": 22.4, "mean_absolute_difference_in_changes_between_members_as_percent_of_their_mean_size": 36.8}}}, {"quantity": "adsorption energy, in eV", "methods_and_checks": ["Plane-wave PAW in the DFT code. Sites and paths were searched on a learned potential that was corrected to each member's first method, and were converged in every semilocal one, while any hybrid's values are single points. An adsorption energy is from the clean slab and the free atom, and is negative where the atom binds. Against 26 measured adsorption energies of metal atoms, nearly all on metals, r²SCAN+rVV10's median error is 26% (0.53 eV; always guessing the measured median gives 15%), and it binds too strongly in 21. That misses our mark of 10%."], "members": [{"member": "V(110)", "note": "Its own record lists a doubt.", "PBEsol": -5.447, "r²SCAN+rVV10": -4.465, "RPBE": -4.432}, {"member": "Fe(110)", "note": "Its own record lists a doubt.", "RPBE": -5.18, "r²SCAN+rVV10": -5.317}, {"member": "Nb(110)", "note": "Its own record lists a doubt.", "r²SCAN+rVV10": -4.19, "PBEsol": -5.011, "RPBE": -4.086}, {"member": "Mo(110)", "r²SCAN+rVV10": -4.829, "PBEsol": -5.622, "RPBE": -4.655}, {"member": "Ta(110)", "note": "Its own record lists a doubt.", "r²SCAN+rVV10": -4.652, "PBEsol": -5.383, "RPBE": -4.456}, {"member": "W(110)", "r²SCAN+rVV10": -5.21, "PBEsol": -5.925, "RPBE": -5.001}], "agreement": {"margin": 0.02, "all methods": {"on_each_member's_sign": {"agree": 6, "disagree": 0}, "on_each_pair's_order": {"agree": 14, "disagree": 1}}, "RPBE against r²SCAN+rVV10": {"on_each_member's_sign": {"agree": 6, "disagree": 0}, "on_each_pair's_order": {"agree": 15, "disagree": 0}, "mean_difference": 0.142, "mean_absolute_difference_as_percent_of_the_mean_size": 3.0, "mean_absolute_difference_in_changes_between_members_as_percent_of_their_mean_size": 14.8}, "PBEsol against r²SCAN+rVV10": {"on_each_member's_sign": {"agree": 5, "disagree": 0}, "on_each_pair's_order": {"agree": 9, "disagree": 1}, "mean_difference": -0.808, "mean_absolute_difference_as_percent_of_the_mean_size": 17.3, "mean_absolute_difference_in_changes_between_members_as_percent_of_their_mean_size": 26.0}}}]}